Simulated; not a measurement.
{"guest": "Mo", "face": "Ru(10-10)", "about": "Mo in place of Ru, from the face inwards. That bears on whether it gathers at the face of a growing film of Ru, or is buried in it.", "method": "Plane-wave PAW DFT in VASP 6.6.1, with its usual datasets at 450 eV. rev-vdW-DF2 made the structures, from the proposals of the learned potential PET-MAD. RPBE, BEEF-vdW and r²SCAN+rVV10 are single points on those, with all lengths scaled to each one's own lattice. The face is an ideal one, in a small cell with no other defect, and energies are electronic unless they say otherwise. The slab is Ru60, 10.0 Å thick with its lowest 18 atoms held, in a cell of 0.69 nm² by 23.7 Å. Its k-mesh is 3×3 for structures and 4×4 shifted for energies, which are extrapolated from a Gaussian smearing of 0.2 eV, and have a dipole correction. The slab's runs have no spin, and each state was tested for a magnet from one start in rev-vdW-DF2. Against rev-vdW-DF2's, lengths are +0.9% in RPBE, +0.8% in BEEF-vdW, -0.3% in r²SCAN+rVV10. The guest is counted from solid Mo, and the atom that it replaces from solid Ru.", "search": "One Ru atom was replaced in each of 4 of its planes. At each site, PET-MAD relaxed 32 starts up to 1.5 Å off the site, and DFT the lowest one or two that stayed within 2.4 Å of it and left the other atoms on theirs. Any structure in which whole planes of the film had slid was set aside, even if lower, since these values are for the unfaulted film. The guest may be lower between the atoms, on top of the face, or where a neighbour has filled the site, none of which is sought here, and nor is any barrier.", "known_errors": ["Our check against measurements, mostly quoted ones, had only lone atoms in pure metals, with no halogen and only two on a lattice site. It added the interstitials' zero-point energies. For the deepest H's energy against the enthalpy of solution in the bulk, in 14 cases (H), rev-vdW-DF2 was off by a mean 0.11 eV (24% of their mean size), and by 21% in the changes between them, which met our mark. The first figure is 42% in RPBE, 52% in BEEF-vdW and 23% in r²SCAN+rVV10. For the face's state against the deepest, beside the enthalpy of segregation, in 15 cases (C, S, Si and H), rev-vdW-DF2 was off by a mean 0.29 eV (23% of their mean size), and by 56% in the changes between them, which missed our mark. The first figure is 25% in RPBE, 25% in BEEF-vdW and 30% in r²SCAN+rVV10. Those on a lattice site were off by 0.70 eV (50%) and 0.75 eV (79%), against measurements that we had marked beforehand as weak.", "In random samples, the differences between a case's states and tops moved by a mean 0.01 eV (1% of their mean size) and at most 0.10 eV, in 174 cases, with two more k-points each way in rev-vdW-DF2. Lone atoms' formation energies then moved by a mean 0.01 eV (1% of their mean size) and at most 0.14 eV, in 171 cases. The Bader charges' grid wasn't tested.", "Our DFT code, a second code with its own datasets, differed on the energies between states and tops by a mean 0.02 eV (1% of their mean size) and at most 0.14 eV, in 122 cases, and in r²SCAN+rVV10 by a mean 0.02 eV (1% of their mean size) and at most 0.15 eV, in 122 cases. It didn't repeat the formation energies.", "On lattice sites, a larger slab moved those differences in rev-vdW-DF2 by a mean 0.11 eV (13% of their mean size) and at most 0.53 eV, in 18 cases, and the formation energies by a mean 0.09 eV (5% of their mean size) and at most 0.59 eV, in 20 cases.", "Between the atoms, a larger slab moved those differences in rev-vdW-DF2 by a mean 0.08 eV (4% of their mean size) and at most 0.37 eV, in 9 cases, and the formation energies by a mean 0.05 eV (4% of their mean size) and at most 0.20 eV, in 9 cases.", "With three times the starts, on the same potential, 1 of 119 states and 1 of 15 tops were new or over 0.05 eV lower."], "sites": [{"site_under_the_outermost_atoms_Å": 0.0, "the_guest_lies": "in the site", "formation_energy_eV": {"rev-vdW-DF2": -0.34, "RPBE": -0.27, "BEEF-vdW": -0.24, "r²SCAN+rVV10": -0.36, "range": "0.12 eV, 40% of their mean size", "signs": "agree"}, "energy_over_that_at_4.6_Å_eV": {"rev-vdW-DF2": -0.07, "RPBE": -0.02, "BEEF-vdW": 0.02, "r²SCAN+rVV10": -0.12, "range": "0.14 eV, of values near zero", "signs": "too near zero to tell"}, "in_rev-vdW-DF2": {"move_off_the_site_Å": 0.04, "height_over_the_clean_face's_outermost_atoms_Å": 0.04, "nearest_neighbours_Å": {"Ru": [2.62, 2.62, 2.62, 2.62, 2.64, 2.64, 2.75, 2.75]}, "bader_charge_e": 0.6, "largest_move_of_a_film_atom_Å": 0.05, "it_and_its_neighbours_Å": "Mo 0.00 0.00 0.04; Ru 1.35 -2.13 -0.69; Ru 1.35 2.13 -0.69; Ru -1.35 -2.13 -0.69; Ru -1.35 2.13 -0.69; Ru -1.34 0.00 -2.24; Ru 1.34 0.00 -2.24; Ru 2.75 0.00 0.02; Ru -2.75 0.00 0.02"}}, {"site_under_the_outermost_atoms_Å": 0.7, "the_guest_lies": "in the site", "formation_energy_eV": {"rev-vdW-DF2": -0.47, "RPBE": -0.42, "BEEF-vdW": -0.41, "r²SCAN+rVV10": -0.48, "range": "0.07 eV, 16% of their mean size", "signs": "agree"}, "energy_over_that_at_4.6_Å_eV": {"rev-vdW-DF2": -0.2, "RPBE": -0.17, "BEEF-vdW": -0.15, "r²SCAN+rVV10": -0.24, "range": "0.09 eV, 47% of their mean size", "signs": "agree"}, "in_rev-vdW-DF2": {"move_off_the_site_Å": 0.0, "height_over_the_clean_face's_outermost_atoms_Å": -0.69, "nearest_neighbours_Å": {"Ru": [2.63, 2.63, 2.65, 2.65, 2.65, 2.65, 2.69, 2.69, 2.7, 2.71]}, "bader_charge_e": 0.69, "largest_move_of_a_film_atom_Å": 0.04, "it_and_its_neighbours_Å": "Mo 0.00 0.00 -0.69; Ru 0.00 -2.13 -2.23; Ru 0.00 2.13 -2.23; Ru 1.36 -2.16 0.03; Ru 1.36 2.16 0.03; Ru -1.36 -2.16 0.03; Ru -1.36 2.16 0.03; Ru 1.36 0.00 -3.01; Ru -1.36 0.00 -3.01; Ru -2.70 0.00 -0.67; Ru 2.71 0.00 -0.67"}}, {"site_under_the_outermost_atoms_Å": 3.0, "the_guest_lies": "in the site", "formation_energy_eV": {"rev-vdW-DF2": -0.46, "RPBE": -0.44, "BEEF-vdW": -0.45, "r²SCAN+rVV10": -0.46, "range": "0.02 eV, 4% of their mean size", "signs": "agree"}, "energy_over_that_at_4.6_Å_eV": {"rev-vdW-DF2": -0.19, "RPBE": -0.19, "BEEF-vdW": -0.19, "r²SCAN+rVV10": -0.21, "range": "0.02 eV, 10% of their mean size", "signs": "agree"}, "in_rev-vdW-DF2": {"move_off_the_site_Å": 0.02, "height_over_the_clean_face's_outermost_atoms_Å": -2.99, "nearest_neighbours_Å": {"Ru": [2.65, 2.65, 2.65, 2.65, 2.68, 2.68, 2.68, 2.68, 2.71, 2.71, 2.74, 2.74]}, "bader_charge_e": 0.78, "largest_move_of_a_film_atom_Å": 0.02, "it_and_its_neighbours_Å": "Mo 0.00 0.00 -2.99; Ru -1.35 2.14 -2.23; Ru -1.35 -2.14 -2.23; Ru 1.35 2.14 -2.23; Ru 1.35 -2.14 -2.23; Ru 0.00 -2.14 -4.59; Ru 0.00 2.14 -4.59; Ru 1.35 0.00 -0.67; Ru -1.35 0.00 -0.67; Ru -2.71 0.00 -3.00; Ru 2.71 0.00 -3.01; Ru 1.36 0.00 -5.37; Ru -1.37 0.00 -5.37"}}, {"site_under_the_outermost_atoms_Å": 4.6, "the_guest_lies": "in the site", "formation_energy_eV": {"rev-vdW-DF2": -0.27, "RPBE": -0.25, "BEEF-vdW": -0.26, "r²SCAN+rVV10": -0.24, "range": "0.03 eV, 12% of their mean size", "signs": "agree"}, "in_rev-vdW-DF2": {"move_off_the_site_Å": 0.01, "height_over_the_clean_face's_outermost_atoms_Å": -4.58, "nearest_neighbours_Å": {"Ru": [2.66, 2.66, 2.66, 2.66, 2.67, 2.67, 2.71, 2.72, 2.73, 2.73, 2.73, 2.73]}, "bader_charge_e": 0.75, "largest_move_of_a_film_atom_Å": 0.03, "it_and_its_neighbours_Å": "Mo 0.00 0.00 -4.58; Ru 1.36 2.14 -5.37; Ru 1.36 -2.14 -5.37; Ru -1.36 2.14 -5.37; Ru -1.36 -2.14 -5.37; Ru 0.00 -2.14 -2.99; Ru 0.00 2.14 -2.99; Ru -2.71 0.00 -4.58; Ru 2.72 0.00 -4.58; Ru 1.35 0.00 -6.95; Ru -1.35 0.00 -6.95; Ru -1.35 0.00 -2.22; Ru 1.36 0.00 -2.22"}}], "run_times": ["rev-vdW-DF2 single points on a crystal at several volumes in VASP, 2 runs (1 to 2 atoms): 353 to 370 s each on 16 vCPUs (AMD EPYC).", "RPBE single points on a crystal at several volumes in VASP, 2 runs (1 to 2 atoms): 25 to 45 s each on 16 vCPUs (AMD EPYC).", "BEEF-vdW single points on a crystal at several volumes in VASP, 2 runs (1 to 2 atoms): 384 to 420 s each on 16 vCPUs (AMD EPYC).", "r²SCAN+rVV10 single points on a crystal at several volumes in VASP, 2 runs (1 to 2 atoms): 94 to 132 s each on 16 vCPUs (AMD EPYC).", "a search with the learned potential PET-MAD, 5 runs (60 atoms): 38 to 57 s each on 16 vCPUs (AMD EPYC, Intel Xeon).", "rev-vdW-DF2 relaxation of a slab in VASP, with the learned potential PET-MAD choosing the steps, 6 runs (60 atoms): 1,155 to 1,773 s each on 16 vCPUs (AMD EPYC, Intel Xeon).", "rev-vdW-DF2 single point on a slab in VASP, with Bader's charges by critic2, 5 runs (60 atoms): 876 to 1,452 s each on 16 vCPUs (AMD EPYC).", "RPBE, BEEF-vdW and r²SCAN+rVV10 single points on a slab in VASP, 5 runs (60 atoms): 2,669 to 3,980 s each on 16 vCPUs (AMD EPYC, Intel Xeon).", "rev-vdW-DF2 test for spin in VASP, 5 runs (60 atoms): 1,815 to 3,151 s each on 16 vCPUs (AMD EPYC, Intel Xeon)."]}